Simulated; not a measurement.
{"formula": "HfTe2", "space_group": "P-3m1", "property": "relaxed structure and ground state", "method": {"name": "PBE", "program": "dft", "in_general": "The crystal is relaxed with density functional theory in a plane-wave PAW code, using PBE, a GGA functional, with spin. DFT starts from a learned potential's guess (PET-MAD or PET-OMat) where that lies near the starting structure, and from the starting structure too where the guess goes far. A few collinear magnetic orders are tried wherever a moment survives, and the relaxation keeps the starting symmetry unless such an order lowers it. All this is at 0 K, for perfectly ordered crystals, without zero-point energy, spin–orbit coupling, a Hubbard U or long-range dispersion forces."}, "values": {"volume_Å3_per_atom": 32.95, "density_g_per_cm3": 7.29, "formation_energy_eV_per_atom": -0.826, "band_gap_eV": 0.0, "magnetic_order": "none"}, "structure": {"cell": {"a": 3.976, "c": 7.22}, "sites": [["Hf", "1a", 0, 0, 0], ["Te", "2d", "1/3", "2/3", 0.2455]], "relaxed_in": "PBE", "starting_structure": "a calculated one from the Materials Project", "before_relaxation": {"space_group": "P-3m1", "cell": {"a": 3.992, "c": 7.032}, "sites": [["Hf", "1a", 0, 0, 0], ["Te", "2d", "1/3", "2/3", 0.2473]]}}, "notes_on_the_results": {"notes": ["Relaxed HfTe₂: space group P-3m1, 3 atoms in the primitive cell, 32.95 Å³ per atom, 7.29 g/cm³", "Neighbours: Hf has 6 Te at 2.90 Å [HfTe₆ octahedron, angles 87 to 93°]. Te has 3 Hf at 2.90 Å. The shortest Hf–Hf distance is 3.98 Å.", "The strongest bonds, judged by their lengths, form layers, and the shortest contact between those is Te–Te at 4.33 Å.", "Formation energy: −0.826 eV per atom, from hcp Hf (space group P6_3/mmc) and trigonal Te (space group P3_121).", "Magnetism: no moments. No lower state came from starting with parallel spins.", "Band gap (PBE): none, as the valence and conduction bands overlap, by at least 0.45 eV. The density of states at the Fermi level, averaged over about 0.1 eV, is 0.25 per eV per atom."]}, "run_times": {"this_calculation": ["PBE single point, 4 runs (3 atoms): from 4 s (375 k-points, light settings) to 6 s (375 k-points, spin-polarised, light settings) on 4 vCPUs (AMD EPYC), summing to 20 s.", "PBE relaxation (3 atoms, 450 k-points, 8 steps): 11 s on 4 vCPUs (AMD EPYC).", "PBE relaxation (3 atoms, 2,601 k-points, 5 steps): 7 s on 16 vCPUs (AMD EPYC).", "PBE single point with band energies, 3 runs (3 atoms, 576 k-points): from 6 s (bands at 33 k-points) to 11 s (bands at 884 k-points) on 4 vCPUs (AMD EPYC), summing to 24 s.", "Together these used 5.5 vCPU-minutes."]}}